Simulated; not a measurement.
{"title": "Ga dissolved in IrSi", "series": ["Ga in silicides, between the sites", "Ga in silicides, on a metal's site", "Ga in silicides, on a non-metal's site", "Guests in IrSi, between the sites", "Guests in IrSi, on the Ir site", "Guests in IrSi, on the Si site"], "method": "Plane-wave PAW DFT in our DFT code, in a neutral periodic cell of the ideal crystal, of fixed size, at 0 K, with no zero-point energy or spin–orbit coupling. The learned potential PET-OMat-S 1.0 proposed starting structures, and gives none of the values. r²SCAN relaxed them with quicker settings: a 2×2×2 k-mesh, a smearing of 0.2 eV, coarser grids, larger cores for a host's late metals, and plane waves that fade out around 390 eV. r²SCAN's energies are single points at those structures, on a 6×6×5 mesh (interpolated from a coarser one) with that cutoff at 570 eV and a search for lower electronic and magnetic states, and are extrapolated from a smearing of 0.1 eV to none. PBEsol, RPBE and optB86b-vdW gave single points on the coarse mesh, with spin only where r²SCAN has moments and with those structures stretched to each one's own lattice, and take r²SCAN's correction for the mesh.", "definitions": "A solution energy is that of putting one guest atom in the crystal, and is positive where that costs energy. The guest comes from orthorhombic (α) Ga. A removed host atom goes to a reservoir at either of two limits. Each is where the host meets that pure element (face-centred cubic Ir; diamond-cubic Si) or, if that comes first, where the other element's vacancies cost nothing. Each method has its own limits, which are named as in r²SCAN. These are outer bounds, which ignore antisites, the host's other compounds and any that the guest would form. A relaxation volume is by how much the defect would swell the crystal at a fixed shape (which the bulk modulus also assumes), from the cell's pressure. The strain energy is roughly what that swelling would take off the solution energy, and hasn't been taken off. A route's highest saddle includes the making of any vacancy, and so is its activation energy in equilibrium, along its easiest direction. Routes and sites that aren't listed aren't compared, and may be lower.", "known_errors": "These solution energies haven't been checked against measurements. Interstitials' barriers in compounds haven't been checked against measurements. In compounds, activation energies were on average 51% off the measured ones, and 9 of 10 were too high. That misses our mark for the values. In tests, a final mesh 1.6 times as dense moved 9 solution energies by 0.03 eV on average (0.9% of their size, and 0.06 eV at most). Cells of twice the size moved 15 solution energies by 0.05 eV on average (1.4% of their size, and 0.19 eV at most). VASP in our DFT code's place moved 9 solution energies by 0.01 eV on average (0.3% of their size, and 0.03 eV at most).", "host": {"name": "IrSi", "structure": "MnP type", "space_group": "Pnma (62)", "r²SCAN lattice constants, Å": [5.54, 3.259, 6.265], "r²SCAN bulk modulus, GPa": 242, "supercell": "96 sites, at least 11.61 Å from their images", "formation energy, eV per atom": {"r²SCAN": -0.73, "PBEsol": -0.73, "RPBE": -0.66, "optB86b-vdW": -0.65}, "r²SCAN mean Bader charges, e": {"Ir": -1.32, "Si": 1.32}, "r²SCAN chemical potentials, in eV from the pure elements'": {"Ir-rich": {"Ir": 0.0, "Si": -1.46}, "Si-rich": {"Ir": -1.46, "Si": 0.0}}}, "sites": {"on the Ir site": {"solution energy, eV": {"against pure Ir": {"r²SCAN": 1.18, "PBEsol": 1.24, "RPBE": 1.1, "optB86b-vdW": 1.02}, "Ir-rich": {"r²SCAN": 1.18, "PBEsol": 1.24, "RPBE": 1.1, "optB86b-vdW": 1.02}, "Si-rich": {"r²SCAN": -0.28, "PBEsol": -0.22, "RPBE": -0.23, "optB86b-vdW": -0.28}}, "agreement": "r²SCAN, PBEsol, RPBE and optB86b-vdW put its value against pure Ir from 1.02 to 1.24 eV, a spread of 19% of r²SCAN's value.", "in r²SCAN": {"guest's nearest atoms' distances, Å": {"Si": [2.5, 2.59, 2.59, 2.7, 2.7, 2.96], "Ir": [2.64, 2.72, 2.73, 2.73]}, "guest's Bader charge, e": 0.61, "guest's Bader volume, Å³": 12.0, "guest's moment, μB": 0.0, "relaxation volume, Å³": 4.3, "those distances in the perfect crystal, Å": {"Si": [2.4, 2.4, 2.44, 2.46, 2.56, 2.56], "Ir": [2.83, 2.83, 3.04, 3.04]}, "guest's distance from the site, Å": 0.26, "largest move of a host atom, Å": 0.28, "strain energy of the fixed cell, eV": 0.01, "atoms around the guest (x y z from it, Å)": "Si -1.93 0.00 -1.58; Si 1.80 1.75 -0.65; Si 1.80 -1.75 -0.65; Ir 2.52 0.00 0.78; Si -1.10 1.75 1.74; Si -1.09 -1.75 1.74; Ir -2.59 -0.01 0.83; Ir -0.03 1.54 -2.26; Ir -0.03 -1.54 -2.26; Si 1.14 0.00 2.74; Ir -0.03 -3.28 0.25; Ir -0.03 3.28 0.25"}}, "on the Si site": {"solution energy, eV": {"against pure Si": {"r²SCAN": 0.8, "PBEsol": 0.88, "RPBE": 0.85, "optB86b-vdW": 0.8}, "Ir-rich": {"r²SCAN": -0.66, "PBEsol": -0.58, "RPBE": -0.48, "optB86b-vdW": -0.49}, "Si-rich": {"r²SCAN": 0.8, "PBEsol": 0.88, "RPBE": 0.85, "optB86b-vdW": 0.8}}, "agreement": "r²SCAN, PBEsol, RPBE and optB86b-vdW put its value against pure Si from 0.80 to 0.88 eV, a spread of 10% of r²SCAN's value.", "in r²SCAN": {"guest's nearest atoms' distances, Å": {"Ir": [2.53, 2.53, 2.53, 2.61, 2.61, 2.61], "Si": [2.72, 2.72, 3.27, 3.27]}, "guest's Bader charge, e": 0.71, "guest's Bader volume, Å³": 11.2, "guest's moment, μB": 0.0, "relaxation volume, Å³": 2.1, "those distances in the perfect crystal, Å": {"Ir": [2.4, 2.4, 2.44, 2.46, 2.56, 2.56], "Si": [2.71, 2.71]}, "guest's distance from the site, Å": 0.09, "largest move of a host atom, Å": 0.18, "strain energy of the fixed cell, eV": 0.0, "atoms around the guest (x y z from it, Å)": "Ir -1.07 1.79 1.43; Ir -1.07 -1.79 1.43; Ir 1.78 0.00 -1.80; Ir -1.03 0.00 -2.40; Ir 1.74 -1.76 0.82; Ir 1.74 1.77 0.83; Si -2.02 1.61 -0.86; Si -2.02 -1.61 -0.86; Si -0.01 3.26 -0.12; Si -0.01 -3.26 -0.12; Si 2.69 0.00 2.20"}}, "added, as an interstitial": {"solution energy, eV": {"r²SCAN": 1.94, "PBEsol": 2.05, "RPBE": 1.94, "optB86b-vdW": 1.96}, "agreement": "r²SCAN, PBEsol, RPBE and optB86b-vdW put it from 1.94 to 2.05 eV, a spread of 6% of r²SCAN's value.", "in r²SCAN": {"form": "The guest is on a site of Si, 0.21 Å from its centre. An atom of Si (2.4 Å from the guest) lies off the sites, 2.33 Å from an atom of Si.", "guest's nearest atoms' distances, Å": {"Si": [2.37, 2.61, 2.61], "Ir": [2.43, 2.47, 2.63, 2.63, 2.81, 2.81]}, "guest's Bader charge, e": 0.63, "guest's Bader volume, Å³": 11.0, "guest's moment, μB": 0.0, "relaxation volume, Å³": 15.8, "atoms around the guest (x y z from it, Å)": "Si 0.60 0.00 -2.29; Ir -0.95 0.00 2.24; Ir 1.91 0.00 1.56; Si -1.94 -1.63 0.65; Si -1.94 1.63 0.65; Ir -0.89 -1.82 -1.68; Ir -0.89 1.82 -1.68; Ir 1.88 -1.74 -1.15; Ir 1.88 1.74 -1.15; Si 0.14 -3.28 -0.12; Si 0.14 3.28 -0.12", "strain energy of the fixed cell, eV": 0.14}}}, "compared": {"Ir-rich": {"lowest of these sites": {"r²SCAN": "Si site", "PBEsol": "Si site", "RPBE": "Si site", "optB86b-vdW": "Si site"}, "each route's highest saddle over the guest on its lowest site, eV": {"as an interstitial": {"r²SCAN": 3.15, "PBEsol": 3.18, "RPBE": 2.96, "optB86b-vdW": 2.92}, "by Si vacancies": {"PBEsol": 3.23, "RPBE": 2.85, "optB86b-vdW": 3.18}}, "lowest of these routes": {"r²SCAN": "by Si vacancies", "PBEsol": "as an interstitial", "RPBE": "by Si vacancies", "optB86b-vdW": "as an interstitial"}}, "Si-rich": {"lowest of these sites": {"r²SCAN": "Ir site", "PBEsol": "Ir site", "RPBE": "Ir site", "optB86b-vdW": "Ir site"}, "each route's highest saddle over the guest on its lowest site, eV": {"as an interstitial": {"r²SCAN": 2.77, "PBEsol": 2.82, "RPBE": 2.71, "optB86b-vdW": 2.71}, "by Si vacancies": {"r²SCAN": 5.62, "PBEsol": 5.79, "RPBE": 5.25, "optB86b-vdW": 5.56}}, "lowest of these routes": {"r²SCAN": "as an interstitial", "PBEsol": "as an interstitial", "RPBE": "as an interstitial", "optB86b-vdW": "as an interstitial"}}}, "run_times": ["r²SCAN relaxation of the perfect supercell, in our DFT code (96 atoms): 40 s on 16 vCPUs (AMD EPYC).", "r²SCAN single points at the full cutoff, on the fine mesh with a search for lower electronic states, and on the coarse mesh, in our DFT code, 10 runs (96 to 97 atoms): 29 to 45 s each on one H100.", "single points in PBEsol, RPBE, optB86b-vdW, in our DFT code, 4 runs (96 to 97 atoms): 10 to 44 s each on one H100.", "relaxations of a reference crystal or molecule in each functional, in our DFT code, 8 runs (1 to 8 atoms): 8 to 117 s each on 8 vCPUs (AMD EPYC, AMD EPYC 9755).", "a search for single sites' forms with the learned potential PET-OMat-S 1.0, which only proposes structures, 2 runs (96 atoms): 51 to 67 s each on 4 vCPUs (AMD EPYC).", "r²SCAN relaxations of one site, in our DFT code, 2 runs (96 atoms): 53 to 56 s each on 8 vCPUs (AMD EPYC 9755).", "a search for forms and paths with the learned potential PET-OMat-S 1.0, which only proposes structures, 2 runs (97 atoms): 964 to 1,134 s each on 8 vCPUs (AMD EPYC).", "a stretch of the search for the lowest path, which is many r²SCAN relaxations and elastic bands, in our DFT code (97 atoms): 182 s on one H100."]}